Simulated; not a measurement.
{"formula": "TiPt3", "space_group": "P6_3/mmc", "property": "relaxed structure and formation energy", "method": {"name": "r²SCAN", "program": "our DFT code", "known_error": "On alloys and other crystals with few anions or none in our tests, it missed measured formation enthalpies by 0.05 eV per atom and volumes by 1.5% on average. Its competing phases and elements may have used any of our builds. Put on one zero, their energies agreed within 0.13 meV per atom in nine of ten, but about one magnetic run in fifty ended in another state."}, "notes": ["A learned potential took the relaxation's first steps, and DFT finished it. No distortion of lower symmetry was looked for, except any that an order of spins or orbitals brings, so the crystal may be unstable against one.", "The values with spin–orbit coupling rest on a further run, with no atom moved. All the others leave it out. In our tests on six compounds, our DFT code and VASP differed by 0.01 eV per atom on average in the coupling's effect on the formation energy.", "The hull is built from a list of measured and predicted phases of these elements, in the same method. Most of those were relaxed by a learned potential and then loosely by DFT, which in a few left the potential's cell as it was.", "In our tests the cohesive energies of 22 transition metals missed by 0.4 eV per atom on average, and a compound carries its elements' errors in proportion.", "The states at the Fermi level are averaged over about 0.1 eV.", "A crystal with this formula and space group has been made, but this one began from another, predicted structure, and needn't have the same arrangement of atoms.", "The formation energy is relative to ω-Ti (lower in r²SCAN than its usual form) and fcc Pt.", "The relaxed crystal is itself among the listed phases, one from the Materials Project."], "values": {"formation_energy_eV_per_atom": -0.906, "energy_above_hull_meV_per_atom": 14, "cohesive_energy_eV_per_atom": 6.34, "band_gap_eV": 0.0, "states_at_fermi_level_per_eV_per_atom": 0.24, "unenhanced_sommerfeld_coefficient_mJ_per_K2_per_mol_of_atoms": 0.56, "density_g_per_cm3": 17.44, "volume_Å3_per_atom": 15.07, "magnetic_order": "none", "formation_energy_with_spin_orbit_eV_per_atom": -0.886, "band_gap_with_spin_orbit_eV": 0.0, "states_at_fermi_level_with_spin_orbit_per_eV_per_atom": 0.21, "dimensions_of_bonding": 3, "is_polar": false, "nearest_neighbours_Å": {"Ti–Pt": 2.76}, "neighbours": {"Ti": "12 Pt (6 at 2.76 and 6 at 2.78 Å) [anticuboctahedron]", "Pt": "4 Ti (2 at 2.76 and 2 at 2.78 Å) and 8 Pt (4 at 2.76, 2 at 2.77 and 2 at 2.79 Å) [anticuboctahedron]"}, "shortest_distances_of_other_pairs_Å": {"Ti–Ti": 3.92}, "lowest_mixture_of_other_formulas": [{"formula": "Ti3Pt7", "space_group": "C2/m", "share_of_atoms": 0.5, "formation_energy_eV_per_atom": -0.945, "structure_is_from": "Alexandria"}, {"formula": "TiPt4", "space_group": "P4/mmm", "share_of_atoms": 0.5, "formation_energy_eV_per_atom": -0.762, "structure_is_by_analogy": true}], "energy_above_that_mixture_meV_per_atom": -53}, "measured": ["Measured on TiPt3 (P-3m1): volume 14.61 Å³/atom (diffraction)."], "structure": {"cell": {"a": 5.568, "c": 4.489}, "sites": [["Ti", "2c", "1/3", "2/3", 0.25], ["Pt", "6h", 0.8327, 0.6654, 0.25]], "relaxed_in": "r²SCAN", "before_relaxation": {"source": "a calculated one from the Materials Project", "space_group": "P6_3/mmc", "cell": {"a": 5.574, "c": 4.491}, "sites": [["Ti", "2c", "1/3", "2/3", 0.25], ["Pt", "6h", 0.8328, 0.6656, 0.25]]}}, "notes_on_the_results": {"notes": ["The crystal lies 14 meV per atom above another structure of this formula, one from the Materials Project in space group P-3m1. That structure has a formation energy of −0.921 eV per atom and 15.1 Å³ per atom, and is listed with 28 atoms in its primitive cell. On its own mesh of k-points, that structure's gap is zero in r²SCAN. The Materials Project or the COD lists a sample in that space group.", "No lower state came from starting with parallel spins.", "It has no gap, as the valence and conduction bands overlap, by at least 0.63 eV.", "With spin–orbit coupling it has no gap, as the valence and conduction bands overlap by at least 0.44 eV. Without it there is none, as they overlap by at least 0.63 eV. The two overlaps come from different k-points, so a change in them needn't all be the coupling's."]}, "run_times": {"relaxation_and_ground_state": ["The learned potential PET-MAD, first guess at the structure, which DFT may not use (8 atoms): 15 s on 4 vCPUs (AMD EPYC).", "Our DFT code, r²SCAN single point, 5 runs (8 atoms): from 8 s (392 k-points, light settings) to 15 s (891 k-points) on 4 vCPUs (Intel Xeon), summing to 63 s.", "Our DFT code, r²SCAN relaxation (8 atoms, 392 k-points, 6 steps): 25 s on 4 vCPUs (Intel Xeon).", "Our DFT code, r²SCAN single point with band energies, 3 runs (8 atoms, 441 k-points): from 13 s (bands at 6 k-points) to 23 s (bands at 166 k-points) on 4 vCPUs (Intel Xeon), summing to 51 s.", "Our DFT code, r²SCAN single point with band energies (8 atoms, 441 k-points, bands at 461 k-points): 24 s on 16 vCPUs (Intel Xeon).", "Our DFT code, r²SCAN single point with density of states (8 atoms, 189 k-points, 1,512-point k-mesh for the density of states): 18 s on 4 vCPUs (Intel Xeon).", "Our DFT code, r²SCAN+SOC single point with density of states (8 atoms, 189 k-points, 1,512-point k-mesh for the density of states): 24 s on 16 vCPUs (Intel Xeon).", "Our DFT code, r²SCAN+SOC single point with band energies (8 atoms, 189 k-points, bands at 11 k-points): 30 s on 4 vCPUs (Intel Xeon).", "Together these used 26 vCPU-minutes."]}}